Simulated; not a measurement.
{"formula": "Y2Ni3AlGe4", "space_group": "P-4m2", "property": "orbital make-up of the electronic states", "method": {"name": "r²SCAN, with Löwdin's projections of the states", "program": "our DFT code", "known_error": "In our tests on 61 crystals, our DFT code and VASP agreed within 0.05 eV on a centre and 1 point on a share nine times in ten, but another choice of orbitals often changes a share by 10 to 60% of itself, and typically moves a centre by 0.1 eV, or by 0.3 for an early metal's d and 0.7 for a metal's p."}, "notes": ["Our DFT code projects the states on free atoms' orbitals, made orthogonal by Löwdin's method, and our own script averages over energy, so counts and shares are approximate.", "A shell's centre is the mean energy of the middle 80% of its filled states, over all its element's atoms, and its marks are the means around their 10% and 90% points. Its count includes its share of the bonds, so a formally empty shell has one too.", "Energies are from the Fermi level, and states are counted down to −12 eV, or −17 for Y 4d, Al 3p, Ge 4s and Ge 4p. A shell may have gaps between its marks, so its centre is a mean and needn't be a level. Weight in a distant band can pull a mark far out, and the centre too.", "Densities of states are of both spins, and are converged to about 5%, except beside narrow peaks and in dips. Those at the Fermi level are averaged over about 0.1 eV, so beside a steep edge they take in its tail.", "The rest of the states lies in shells that aren't named, such as most elements' outer s, or in no orbital, as between the atoms. Most metals' empty p shells aren't projected on, so their neighbours' counts and shares take in part of that weight.", "The d shell of Y is wide enough to take in part of the neighbours' states, so its weight in the filled states and at the Fermi level can be too high."], "structure": {"cell": {"a": 3.997, "c": 10.215}, "sites": [["Y", "2g", 0, 0.5, 0.2607], ["Ni", "1a", 0, 0, 0], ["Ni", "2g", 0, 0.5, 0.6239], ["Al", "1b", 0.5, 0.5, 0], ["Ge", "1c", 0.5, 0.5, 0.5], ["Ge", "1d", 0, 0, 0.5], ["Ge", "2g", 0, 0.5, 0.8512]], "relaxed_in": "r²SCAN", "starting_structure": "a calculated one from the Alexandria database"}, "values": {"filled_shells": {"Y 4d": {"electrons_per_atom": 2.2, "centre_eV": -2.96, "lower_mark_eV": -8.4, "upper_mark_eV": -0.6}, "Ni 3d": {"electrons_per_atom": 8.9, "centre_eV": -2.24, "lower_mark_eV": -3.8, "upper_mark_eV": -1.1}, "Al 3p": {"electrons_per_atom": 2.2, "centre_eV": -4.79, "lower_mark_eV": -9.9, "upper_mark_eV": -1.3}, "Ge 4s": {"electrons_per_atom": 1.3, "centre_eV": -9.4, "lower_mark_eV": -11.6, "upper_mark_eV": -4.5}, "Ge 4p": {"electrons_per_atom": 3.1, "centre_eV": -3.78, "lower_mark_eV": -7.1, "upper_mark_eV": -1.0}}, "states_at_the_fermi_level_per_eV_per_atom": 0.34, "mean_states_per_eV_per_atom_in_ranges_from_the_fermi_level": {"−1.5 to 0 eV": 0.62, "−0.3 to 0 eV": 0.34, "0 to 0.3 eV": 0.33, "0 to 1.5 eV": 0.28}, "shares_at_the_fermi_level_percent": {"Ni 3d": 35, "Ge 4p": 28, "Y 4d": 21, "Ge 4s": 5, "Al 3p": 3, "the rest": 7}, "states_at_the_fermi_level_per_eV_per_atom_of_its_element": {"Y 4d": 0.36, "Ni 3d": 0.4, "Al 3p": 0.11, "Ge 4s": 0.046, "Ge 4p": 0.24}}, "ground_state": {"method": "r²SCAN", "program": "our DFT code", "energy_above_hull_meV_per_atom": 37, "magnetic_order": "none"}, "notes_on_the_results": {"notes": ["Within 1.5 eV of the Fermi level the density of states, per eV and atom and averaged over about 0.1 eV, is highest (1.21) at the lower end of that range. Within 1.5 eV of the Fermi level it is lowest (0.15) at +1.05 eV."]}, "run_times": {"this_property": ["Our DFT code, r²SCAN single point with density of states (10 atoms, 324 k-points, 2,023-point k-mesh for the density of states): 30 s on 16 vCPUs (AMD EPYC)."]}}